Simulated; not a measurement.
{"material": "amorphous Hf₀.₇La₀.₃O₁.₅₉N₀.₁₈ on 4H-SiC", "family": "amorphous insulators on GaN and silicon carbide", "design": {"channel": "4H-SiC", "host": "Hf", "guest": "La", "share": 0.3, "nitrogen": 0.1}, "what": "one periodic stack of amorphous Hf₀.₇La₀.₃O₁.₅₉N₀.₁₈ and 4H-SiC(0001), with two interfaces", "formula": "Hf23La10C120H24N6O64Si120", "method": "Quenched from the melt with the learned potential PET-MAD, and partly relaxed in r²SCAN with the channel's inner planes held. The barriers use this stack's line-up, HSE06 edges for the channel, and dielectric-dependent PBE0 edges for the vibrating glass. The channel is two mirrored halves, whose backs are capped with hydrogen and face each other across a gap.", "check_against_measurements": {"summary": "Barriers for holes were compared with 18 photoemission values from three groups, mostly of simple oxides on GaN. A change of insulator within one group's values was 0.63 eV off, against 1.03 eV for predicting no change, but among the metal oxides alone it was hardly better than predicting no change. Barriers for electrons failed the same check (1.6 eV off, no better than no change), and oxynitrides, the interface's own dipole and the other properties are unchecked.", "properties": {"barrier for holes": {"bar": "missed, with an error in a change of 0.63 eV, where 0.5 was allowed and predicting no change gives 1.03", "least_change_taken_as_resolved": "0.65 eV"}}, "failed": {"barrier for electrons": "an error in a change of 1.63 eV, against a bar of 0.50 and 1.60 for predicting no change"}}, "known_limit": "Against 12 measured cases on GaN and SiC, ten of this method's conduction edges were within about 0.8 eV, as often high as low. MgO's was about 3 eV too low, and that of an oxide of Al and Ti 1.5 eV too high. So a change in the barrier for electrons between insulators was no better than predicting none.", "caveats": ["By our own rule, a cell is partly crystallised if its cations' strongest Bragg peak is over half a perfect crystal's. Glassy ones have 0.15 to 0.4 of it, and some lie between.", "The hybrid's gaps of these glasses can miss those of real films by about 2 eV either way. Silica's is 9.9 eV against a measured 8.9 (Afanas'ev and Stesmans, 2000), and MgO's barriers on GaN are 2.3 eV for holes and 0.1 for electrons, against a measured 1.2 and 2.8 (Supardan and colleagues, 2019)."], "against_photoemission": "This very pair wasn't compared. In the check's HfO₂ on 4H-SiC, the insulator's conduction edge over the channel's valence edge is 0.23 eV above one group's measured value, and the barrier for holes is 0.57 eV above one group's measured value. Nitrogen moves the valence edge, and this design may miss by another amount.", "quench_ps": 13.8, "partly_crystallised": false, "strongest_bragg_peak_of_the_cations": 0.336, "barriers_ev": {"electrons": 0.44, "holes": 1.517}, "r2scan_gap_at_one_k_point_ev": 2.475, "largest_force_left_ev_angstrom": 0.098, "structure_from_learned_potential": {"lattice_angstrom": [[9.228, 5.328, 0.0], [-9.228, 5.328, 0.0], [0.0, 0.0, 44.098]], "sites_fractional": [["Si", 0.9917, 0.4926, 0.6204], ["Si", 0.1639, 0.8364, 0.6205], ["Si", 0.9947, 0.9987, 0.622], ["Si", 0.1599, 0.3278, 0.6195], ["Si", 0.3271, 0.6613, 0.6225], ["Si", 0.3291, 0.1667, 0.6199], ["Si", 0.495, 0.4981, 0.6227], ["Si", 0.6662, 0.8315, 0.6231], ["Si", 0.4961, 0.999, 0.6251], ["Si", 0.6609, 0.332, 0.6201], ["Si", 0.8329, 0.6642, 0.6205], ["Si", 0.8265, 0.1609, 0.6203], ["C", 0.1615, 0.6646, 0.6084], ["C", 0.333, 0.0003, 0.6075], ["C", 0.162, 0.1633, 0.6063], ["C", 0.3295, 0.4976, 0.6072], ["C", 0.4967, 0.8313, 0.6099], ["C", 0.4959, 0.3338, 0.607], ["C", 0.6635, 0.6642, 0.6081], ["C", 0.8282, 0.9963, 0.6069], ["C", 0.6607, 0.1638, 0.6076], ["C", 0.829, 0.497, 0.6063], ["C", 0.9966, 0.8325, 0.6068], ["C", 0.9941, 0.3286, 0.6064], ["Si", 0.1659, 0.6664, 0.5647], ["Si", 0.334, 0.0002, 0.5645], ["Si", 0.1658, 0.1658, 0.5639], ["Si", 0.3333, 0.5, 0.5644], ["Si", 0.4996, 0.8333, 0.5656], ["Si", 0.4993, 0.3338, 0.5642], ["Si", 0.6659, 0.6664, 0.5648], ["Si", 0.8322, 0.999, 0.5644], ["Si", 0.6649, 0.1655, 0.5646], ["Si", 0.8326, 0.4995, 0.5638], ["Si", 0.9994, 0.8334, 0.5642], ["Si", 0.9988, 0.3324, 0.5638], ["C", 0.1667, 0.5, 0.5502], ["C", 0.3333, 0.8333, 0.5502], ["C", 0.1667, 1.0, 0.5502], ["C", 0.3333, 0.3333, 0.5502], ["C", 0.5, 0.6667, 0.5502], ["C", 0.5, 0.1667, 0.5502], ["C", 0.6667, 0.5, 0.5502], ["C", 0.8333, 0.8333, 0.5502], ["C", 0.6667, 1.0, 0.5502], ["C", 0.8333, 0.3333, 0.5502], ["C", 0.0, 0.6667, 0.5502], ["C", 0.0, 0.1667, 0.5502], ["Si", 0.1667, 0.5, 0.5072], ["Si", 0.3333, 0.8333, 0.5072], ["Si", 0.1667, 1.0, 0.5072], ["Si", 0.3333, 0.3333, 0.5072], ["Si", 0.5, 0.6667, 0.5072], ["Si", 0.5, 0.1667, 0.5072], ["Si", 0.6667, 0.5, 0.5072], ["Si", 0.8333, 0.8333, 0.5072], ["Si", 0.6667, 1.0, 0.5072], ["Si", 0.8333, 0.3333, 0.5072], ["Si", 0.0, 0.6667, 0.5072], ["Si", 0.0, 0.1667, 0.5072], ["C", 0.1667, 0.6667, 0.4929], ["C", 0.3333, 0.0, 0.4929], ["C", 0.1667, 0.1667, 0.4929], ["C", 0.3333, 0.5, 0.4929], ["C", 0.5, 0.8333, 0.4929], ["C", 0.5, 0.3333, 0.4929], ["C", 0.6667, 0.6667, 0.4929], ["C", 0.8333, 0.0, 0.4929], ["C", 0.6667, 0.1667, 0.4929], ["C", 0.8333, 0.5, 0.4929], ["C", 0.0, 0.8333, 0.4929], ["C", 0.0, 0.3333, 0.4929], ["Si", 0.1667, 0.6667, 0.4501], ["Si", 0.3333, 0.0, 0.4501], ["Si", 0.1667, 0.1667, 0.4501], ["Si", 0.3333, 0.5, 0.4501], ["Si", 0.5, 0.8333, 0.4501], ["Si", 0.5, 0.3333, 0.4501], ["Si", 0.6667, 0.6667, 0.4501], ["Si", 0.8333, 0.0, 0.4501], ["Si", 0.6667, 0.1667, 0.4501], ["Si", 0.8333, 0.5, 0.4501], ["Si", 0.0, 0.8333, 0.4501], ["Si", 0.0, 0.3333, 0.4501], ["C", 1.0, 0.5, 0.436], ["C", 0.1667, 0.8333, 0.436], ["C", 0.0, 0.0, 0.436], ["C", 0.1667, 0.3333, 0.436], ["C", 0.3333, 0.6667, 0.436], ["C", 0.3333, 0.1667, 0.436], ["C", 0.5, 0.5, 0.436], ["C", 0.6667, 0.8333, 0.436], ["C", 0.5, 1.0, 0.436], ["C", 0.6667, 0.3333, 0.436], ["C", 0.8333, 0.6667, 0.436], ["C", 0.8333, 0.1667, 0.436], ["Si", 1.0, 0.5, 0.3931], ["Si", 0.1667, 0.8333, 0.3931], ["Si", 0.0, 0.0, 0.3931], ["Si", 0.1667, 0.3333, 0.3931], ["Si", 0.3333, 0.6667, 0.3931], ["Si", 0.3333, 0.1667, 0.3931], ["Si", 0.5, 0.5, 0.3931], ["Si", 0.6667, 0.8333, 0.3931], ["Si", 0.5, 1.0, 0.3931], ["Si", 0.6667, 0.3333, 0.3931], ["Si", 0.8333, 0.6667, 0.3931], ["Si", 0.8333, 0.1667, 0.3931], ["C", 0.1667, 0.6667, 0.3788], ["C", 0.3333, 0.0, 0.3788], ["C", 0.1667, 0.1667, 0.3788], ["C", 0.3333, 0.5, 0.3788], ["C", 0.5, 0.8333, 0.3788], ["C", 0.5, 0.3333, 0.3788], ["C", 0.6667, 0.6667, 0.3788], ["C", 0.8333, 0.0, 0.3788], ["C", 0.6667, 0.1667, 0.3788], ["C", 0.8333, 0.5, 0.3788], ["C", 0.0, 0.8333, 0.3788], ["C", 0.0, 0.3333, 0.3788], ["H", 0.1667, 0.6667, 0.3545], ["H", 0.3333, 0.0, 0.3545], ["H", 0.1667, 0.1667, 0.3545], ["H", 0.3333, 0.5, 0.3545], ["H", 0.5, 0.8333, 0.3545], ["H", 0.5, 0.3333, 0.3545], ["H", 0.6667, 0.6667, 0.3545], ["H", 0.8333, 0.0, 0.3545], ["H", 0.6667, 0.1667, 0.3545], ["H", 0.8333, 0.5, 0.3545], ["H", 0.0, 0.8333, 0.3545], ["H", 0.0, 0.3333, 0.3545], ["Si", 0.0009, 0.5031, 0.0001], ["Si", 0.1734, 0.8344, 0.9998], ["Si", 0.0034, 0.0023, 0.9998], ["Si", 0.1673, 0.3301, 0.9998], ["Si", 0.3331, 0.665, 0.9989], ["Si", 0.3344, 0.1696, 0.9997], ["Si", 0.5055, 0.5075, 0.0003], ["Si", 0.6695, 0.8404, 0.0001], ["Si", 0.5038, 0.0072, 0.9987], ["Si", 0.6698, 0.34, 0.9985], ["Si", 0.8396, 0.6706, 0.0007], ["Si", 0.834, 0.1729, 0.9991], ["C", 0.1687, 0.6667, 0.0142], ["C", 0.337, 0.004, 0.0137], ["C", 0.1684, 0.1665, 0.0147], ["C", 0.3351, 0.5003, 0.0137], ["C", 0.5001, 0.8363, 0.0129], ["C", 0.5023, 0.3375, 0.0135], ["C", 0.6721, 0.6734, 0.014], ["C", 0.8364, 0.0058, 0.0134], ["C", 0.6686, 0.1723, 0.0137], ["C", 0.8349, 0.5027, 0.0143], ["C", 0.0051, 0.836, 0.014], ["C", 0.0019, 0.336, 0.0136], ["Si", 0.167, 0.6665, 0.057], ["Si", 0.3341, 0.0008, 0.0568], ["Si", 0.167, 0.1665, 0.0572], ["Si", 0.3334, 0.4999, 0.0568], ["Si", 0.4997, 0.8339, 0.0565], ["Si", 0.5003, 0.3338, 0.0567], ["Si", 0.6676, 0.6679, 0.0571], ["Si", 0.8339, 0.0013, 0.0568], ["Si", 0.6669, 0.1677, 0.0567], ["Si", 0.8334, 0.5001, 0.0571], ["Si", 0.0011, 0.8338, 0.057], ["Si", 0.0001, 0.3337, 0.0568], ["C", 0.1667, 0.5, 0.0712], ["C", 0.3333, 0.8333, 0.0712], ["C", 0.1667, 1.0, 0.0712], ["C", 0.3333, 0.3333, 0.0712], ["C", 0.5, 0.6667, 0.0712], ["C", 0.5, 0.1667, 0.0712], ["C", 0.6667, 0.5, 0.0712], ["C", 0.8333, 0.8333, 0.0712], ["C", 0.6667, 1.0, 0.0712], ["C", 0.8333, 0.3333, 0.0712], ["C", 0.0, 0.6667, 0.0712], ["C", 0.0, 0.1667, 0.0712], ["Si", 0.1667, 0.5, 0.1142], ["Si", 0.3333, 0.8333, 0.1142], ["Si", 0.1667, 1.0, 0.1142], ["Si", 0.3333, 0.3333, 0.1142], ["Si", 0.5, 0.6667, 0.1142], ["Si", 0.5, 0.1667, 0.1142], ["Si", 0.6667, 0.5, 0.1142], ["Si", 0.8333, 0.8333, 0.1142], ["Si", 0.6667, 1.0, 0.1142], ["Si", 0.8333, 0.3333, 0.1142], ["Si", 0.0, 0.6667, 0.1142], ["Si", 0.0, 0.1667, 0.1142], ["C", 0.1667, 0.6667, 0.1285], ["C", 0.3333, 0.0, 0.1285], ["C", 0.1667, 0.1667, 0.1285], ["C", 0.3333, 0.5, 0.1285], ["C", 0.5, 0.8333, 0.1285], ["C", 0.5, 0.3333, 0.1285], ["C", 0.6667, 0.6667, 0.1285], ["C", 0.8333, 0.0, 0.1285], ["C", 0.6667, 0.1667, 0.1285], ["C", 0.8333, 0.5, 0.1285], ["C", 0.0, 0.8333, 0.1285], ["C", 0.0, 0.3333, 0.1285], ["Si", 0.1667, 0.6667, 0.1713], ["Si", 0.3333, 0.0, 0.1713], ["Si", 0.1667, 0.1667, 0.1713], ["Si", 0.3333, 0.5, 0.1713], ["Si", 0.5, 0.8333, 0.1713], ["Si", 0.5, 0.3333, 0.1713], ["Si", 0.6667, 0.6667, 0.1713], ["Si", 0.8333, 0.0, 0.1713], ["Si", 0.6667, 0.1667, 0.1713], ["Si", 0.8333, 0.5, 0.1713], ["Si", 0.0, 0.8333, 0.1713], ["Si", 0.0, 0.3333, 0.1713], ["C", 1.0, 0.5, 0.1854], ["C", 0.1667, 0.8333, 0.1854], ["C", 0.0, 0.0, 0.1854], ["C", 0.1667, 0.3333, 0.1854], ["C", 0.3333, 0.6667, 0.1854], ["C", 0.3333, 0.1667, 0.1854], ["C", 0.5, 0.5, 0.1854], ["C", 0.6667, 0.8333, 0.1854], ["C", 0.5, 1.0, 0.1854], ["C", 0.6667, 0.3333, 0.1854], ["C", 0.8333, 0.6667, 0.1854], ["C", 0.8333, 0.1667, 0.1854], ["Si", 1.0, 0.5, 0.2284], ["Si", 0.1667, 0.8333, 0.2284], ["Si", 0.0, 0.0, 0.2284], ["Si", 0.1667, 0.3333, 0.2284], ["Si", 0.3333, 0.6667, 0.2284], ["Si", 0.3333, 0.1667, 0.2284], ["Si", 0.5, 0.5, 0.2284], ["Si", 0.6667, 0.8333, 0.2284], ["Si", 0.5, 1.0, 0.2284], ["Si", 0.6667, 0.3333, 0.2284], ["Si", 0.8333, 0.6667, 0.2284], ["Si", 0.8333, 0.1667, 0.2284], ["C", 0.1667, 0.6667, 0.2427], ["C", 0.3333, 0.0, 0.2427], ["C", 0.1667, 0.1667, 0.2427], ["C", 0.3333, 0.5, 0.2427], ["C", 0.5, 0.8333, 0.2427], ["C", 0.5, 0.3333, 0.2427], ["C", 0.6667, 0.6667, 0.2427], ["C", 0.8333, 0.0, 0.2427], ["C", 0.6667, 0.1667, 0.2427], ["C", 0.8333, 0.5, 0.2427], ["C", 0.0, 0.8333, 0.2427], ["C", 0.0, 0.3333, 0.2427], ["H", 0.1667, 0.6667, 0.267], ["H", 0.3333, 0.0, 0.267], ["H", 0.1667, 0.1667, 0.267], ["H", 0.3333, 0.5, 0.267], ["H", 0.5, 0.8333, 0.267], ["H", 0.5, 0.3333, 0.267], ["H", 0.6667, 0.6667, 0.267], ["H", 0.8333, 0.0, 0.267], ["H", 0.6667, 0.1667, 0.267], ["H", 0.8333, 0.5, 0.267], ["H", 0.0, 0.8333, 0.267], ["H", 0.0, 0.3333, 0.267], ["O", 0.8255, 0.1799, 0.9615], ["O", 0.5244, 0.5227, 0.9627], ["O", 0.6739, 0.0276, 0.908], ["Hf", 0.8591, 0.0291, 0.6923], ["La", 0.6808, 0.4047, 0.7595], ["La", 0.1322, 0.9368, 0.9272], ["O", 0.1971, 0.0785, 0.8781], ["O", 0.047, 0.0666, 0.7193], ["O", 0.2783, 0.6287, 0.8928], ["O", 0.7999, 0.8192, 0.7155], ["O", 0.3182, 0.4567, 0.8406], ["O", 0.4947, 0.0023, 0.6623], ["O", 0.9089, 0.2332, 0.8266], ["O", 0.9321, 0.2396, 0.7078], ["O", 0.5783, 0.4967, 0.8002], ["O", 0.1592, 0.2055, 0.8267], ["La", 0.4526, 0.828, 0.9239], ["O", 0.9926, 0.5053, 0.9625], ["Hf", 0.8556, 0.5158, 0.9304], ["O", 0.3253, 0.9028, 0.8811], ["O", 0.5157, 0.0217, 0.9613], ["N", 0.0969, 0.5121, 0.7819], ["O", 0.3688, 0.3966, 0.9073], ["O", 0.7697, 0.7669, 0.8378], ["La", 0.1476, 0.459, 0.9294], ["O", 0.4539, 0.3196, 0.8557], ["O", 0.6561, 0.3328, 0.6577], ["O", 0.3207, 0.3237, 0.7118], ["N", 0.8334, 0.3548, 0.9019], ["O", 0.6788, 0.9946, 0.7156], ["O", 0.4045, 0.2417, 0.7674], ["O", 0.3528, 0.0907, 0.7105], ["Hf", 0.1198, 0.3765, 0.8135], ["O", 0.1981, 0.4991, 0.7208], ["O", 0.3087, 0.6386, 0.6597], ["O", 0.6784, 0.5282, 0.9118], ["O", 0.8183, 0.4638, 0.8219], ["Hf", 0.8272, 0.3297, 0.8528], ["O", 0.0735, 0.8328, 0.715], ["O", 0.2005, 0.7983, 0.7812], ["O", 0.5631, 0.7812, 0.7896], ["La", 0.0409, 0.9618, 0.8332], ["Hf", 0.7039, 0.7161, 0.7969], ["La", 0.7348, 0.0585, 0.7837], ["Hf", 0.0115, 0.62, 0.8047], ["O", 0.8161, 0.1537, 0.6577], ["La", 0.5693, 0.5782, 0.8672], ["O", 0.3264, 0.6526, 0.9619], ["O", 0.8361, 0.6561, 0.6579], ["O", 0.9711, 0.4729, 0.6575], ["Hf", 0.4282, 0.1109, 0.8629], ["O", 0.0738, 0.518, 0.8426], ["O", 0.3366, 0.1782, 0.9619], ["O", 0.9098, 0.4755, 0.7182], ["Hf", 0.9955, 0.3746, 0.746], ["O", 0.6276, 0.2402, 0.711], ["O", 0.0318, 0.6782, 0.9058], ["O", 0.2859, 0.3959, 0.7811], ["O", 0.7968, 0.28, 0.7653], ["Hf", 0.1619, 0.6989, 0.8723], ["O", 0.1661, 0.8537, 0.6577], ["La", 0.1258, 0.6678, 0.6932], ["O", 0.627, 0.1683, 0.8486], ["O", 0.6269, 0.4928, 0.7139], ["Hf", 0.3849, 0.3153, 0.8113], ["O", 0.8797, 0.8514, 0.9109], ["N", 0.4915, 0.4972, 0.6629], ["Hf", 0.4993, 0.0015, 0.7099], ["Hf", 0.6922, 0.6602, 0.6842], ["O", 0.3283, 0.172, 0.6574], ["Hf", 0.1571, 0.0064, 0.6857], ["N", 0.6731, 0.3518, 0.959], ["Hf", 0.2065, 0.2254, 0.7507], ["Hf", 0.3279, 0.0153, 0.7785], ["Hf", 0.8155, 0.3171, 0.686], ["Hf", 0.6673, 0.1861, 0.9307], ["O", 0.6727, 0.8452, 0.9623], ["O", 0.3486, 0.7991, 0.718], ["O", 0.4971, 0.1915, 0.9088], ["La", 0.8996, 0.0749, 0.9232], ["O", 0.0249, 0.2242, 0.7683], ["O", 0.5753, 0.7169, 0.9048], ["O", 0.0781, 0.7696, 0.8379], ["O", 0.0058, 0.0003, 0.9629], ["O", 0.6839, 0.8303, 0.6607], ["Hf", 0.96, 0.8661, 0.747], ["Hf", 0.7091, 0.7133, 0.9356], ["O", 0.1589, 0.3131, 0.9633], ["O", 0.1881, 0.8331, 0.9632], ["Hf", 0.2937, 0.4637, 0.684], ["O", 0.1389, 0.0233, 0.77], ["N", 0.3414, 0.0873, 0.8201], ["La", 0.3405, 0.691, 0.764], ["O", 0.0622, 0.2616, 0.8912], ["O", 0.8745, 0.6765, 0.7747], ["O", 0.8459, 0.6706, 0.9627], ["Hf", 0.487, 0.2991, 0.6907], ["O", 0.1538, 0.3261, 0.6566], ["Hf", 0.2391, 0.2843, 0.8733], ["O", 0.5, 0.0111, 0.7612], ["O", 0.8528, 0.9155, 0.7799], ["N", 0.9961, 0.0069, 0.6602], ["Hf", 0.4843, 0.3441, 0.9364]]}, "structure_after_r2scan": {"lattice_angstrom": [[9.228, 5.328, 0.0], [-9.228, 5.328, 0.0], [0.0, 0.0, 44.098]], "sites_fractional": [["Si", 0.9929, 0.4923, 0.6203], ["Si", 0.1651, 0.8357, 0.6206], ["Si", 0.9965, 0.9981, 0.6221], ["Si", 0.1611, 0.3275, 0.6197], ["Si", 0.3284, 0.6606, 0.6226], ["Si", 0.3304, 0.1657, 0.62], ["Si", 0.4965, 0.4974, 0.6229], ["Si", 0.6674, 0.8313, 0.6233], ["Si", 0.4978, 0.9984, 0.625], ["Si", 0.6625, 0.3312, 0.6202], ["Si", 0.8343, 0.6637, 0.6206], ["Si", 0.8278, 0.1604, 0.6205], ["C", 0.1629, 0.6643, 0.6085], ["C", 0.3341, 0.9996, 0.6075], ["C", 0.1635, 0.1632, 0.6064], ["C", 0.3305, 0.4971, 0.6073], ["C", 0.4978, 0.8305, 0.6101], ["C", 0.4973, 0.3328, 0.6071], ["C", 0.665, 0.6642, 0.6083], ["C", 0.8295, 0.9961, 0.6072], ["C", 0.6622, 0.1635, 0.6077], ["C", 0.8301, 0.4967, 0.6064], ["C", 0.9978, 0.8318, 0.6069], ["C", 0.9953, 0.3282, 0.6065], ["Si", 0.1661, 0.6662, 0.5647], ["Si", 0.3341, 0.0, 0.5646], ["Si", 0.1659, 0.1657, 0.564], ["Si", 0.3335, 0.4997, 0.5645], ["Si", 0.4999, 0.8331, 0.5656], ["Si", 0.4994, 0.3336, 0.5643], ["Si", 0.6661, 0.6663, 0.5649], ["Si", 0.8325, 0.9989, 0.5645], ["Si", 0.6652, 0.1654, 0.5646], ["Si", 0.8327, 0.4994, 0.5639], ["Si", 0.9995, 0.8333, 0.5643], ["Si", 0.9989, 0.3321, 0.5639], ["C", 0.1667, 0.5, 0.5502], ["C", 0.3333, 0.8333, 0.5502], ["C", 0.1667, 1.0, 0.5502], ["C", 0.3333, 0.3333, 0.5502], ["C", 0.5, 0.6667, 0.5502], ["C", 0.5, 0.1667, 0.5502], ["C", 0.6667, 0.5, 0.5502], ["C", 0.8333, 0.8333, 0.5502], ["C", 0.6667, 1.0, 0.5502], ["C", 0.8333, 0.3333, 0.5502], ["C", 0.0, 0.6667, 0.5502], ["C", 0.0, 0.1667, 0.5502], ["Si", 0.1667, 0.5, 0.5072], ["Si", 0.3333, 0.8333, 0.5072], ["Si", 0.1667, 1.0, 0.5072], ["Si", 0.3333, 0.3333, 0.5072], ["Si", 0.5, 0.6667, 0.5072], ["Si", 0.5, 0.1667, 0.5072], ["Si", 0.6667, 0.5, 0.5072], ["Si", 0.8333, 0.8333, 0.5072], ["Si", 0.6667, 1.0, 0.5072], ["Si", 0.8333, 0.3333, 0.5072], ["Si", 0.0, 0.6667, 0.5072], ["Si", 0.0, 0.1667, 0.5072], ["C", 0.1667, 0.6667, 0.4929], ["C", 0.3333, 0.0, 0.4929], ["C", 0.1667, 0.1667, 0.4929], ["C", 0.3333, 0.5, 0.4929], ["C", 0.5, 0.8333, 0.4929], ["C", 0.5, 0.3333, 0.4929], ["C", 0.6667, 0.6667, 0.4929], ["C", 0.8333, 0.0, 0.4929], ["C", 0.6667, 0.1667, 0.4929], ["C", 0.8333, 0.5, 0.4929], ["C", 0.0, 0.8333, 0.4929], ["C", 0.0, 0.3333, 0.4929], ["Si", 0.1667, 0.6667, 0.4501], ["Si", 0.3333, 0.0, 0.4501], ["Si", 0.1667, 0.1667, 0.4501], ["Si", 0.3333, 0.5, 0.4501], ["Si", 0.5, 0.8333, 0.4501], ["Si", 0.5, 0.3333, 0.4501], ["Si", 0.6667, 0.6667, 0.4501], ["Si", 0.8333, 0.0, 0.4501], ["Si", 0.6667, 0.1667, 0.4501], ["Si", 0.8333, 0.5, 0.4501], ["Si", 0.0, 0.8333, 0.4501], ["Si", 0.0, 0.3333, 0.4501], ["C", 1.0, 0.5, 0.436], ["C", 0.1667, 0.8333, 0.436], ["C", 0.0, 0.0, 0.436], ["C", 0.1667, 0.3333, 0.436], ["C", 0.3333, 0.6667, 0.436], ["C", 0.3333, 0.1667, 0.436], ["C", 0.5, 0.5, 0.436], ["C", 0.6667, 0.8333, 0.436], ["C", 0.5, 1.0, 0.436], ["C", 0.6667, 0.3333, 0.436], ["C", 0.8333, 0.6667, 0.436], ["C", 0.8333, 0.1667, 0.436], ["Si", 1.0, 0.5, 0.3931], ["Si", 0.1667, 0.8333, 0.3931], ["Si", 0.0, 0.0, 0.3931], ["Si", 0.1667, 0.3333, 0.3931], ["Si", 0.3333, 0.6667, 0.3931], ["Si", 0.3333, 0.1667, 0.3931], ["Si", 0.5, 0.5, 0.3931], ["Si", 0.6667, 0.8333, 0.3931], ["Si", 0.5, 1.0, 0.3931], ["Si", 0.6667, 0.3333, 0.3931], ["Si", 0.8333, 0.6667, 0.3931], ["Si", 0.8333, 0.1667, 0.3931], ["C", 0.1667, 0.6667, 0.3788], ["C", 0.3333, 0.0, 0.3788], ["C", 0.1667, 0.1667, 0.3788], ["C", 0.3333, 0.5, 0.3788], ["C", 0.5, 0.8333, 0.3788], ["C", 0.5, 0.3333, 0.3788], ["C", 0.6667, 0.6667, 0.3788], ["C", 0.8333, 0.0, 0.3788], ["C", 0.6667, 0.1667, 0.3788], ["C", 0.8333, 0.5, 0.3788], ["C", 0.0, 0.8333, 0.3788], ["C", 0.0, 0.3333, 0.3788], ["H", 0.1667, 0.6667, 0.3545], ["H", 0.3333, 0.0, 0.3545], ["H", 0.1667, 0.1667, 0.3545], ["H", 0.3333, 0.5, 0.3545], ["H", 0.5, 0.8333, 0.3545], ["H", 0.5, 0.3333, 0.3545], ["H", 0.6667, 0.6667, 0.3545], ["H", 0.8333, 0.0, 0.3545], ["H", 0.6667, 0.1667, 0.3545], ["H", 0.8333, 0.5, 0.3545], ["H", 0.0, 0.8333, 0.3545], ["H", 0.0, 0.3333, 0.3545], ["Si", 0.001, 0.5025, 0.0004], ["Si", 0.1734, 0.834, 0.0003], ["Si", 0.0042, 0.0018, 0.0002], ["Si", 0.1667, 0.3297, 0.0002], ["Si", 0.3326, 0.6642, 0.9993], ["Si", 0.3339, 0.1687, 0.0001], ["Si", 0.5047, 0.5058, 0.0006], ["Si", 0.6692, 0.8387, 0.0003], ["Si", 0.5035, 0.0057, 0.9991], ["Si", 0.6697, 0.3384, 0.9986], ["Si", 0.8395, 0.6697, 0.0009], ["Si", 0.8339, 0.1716, 0.9997], ["C", 0.1686, 0.6663, 0.0145], ["C", 0.3371, 0.0036, 0.014], ["C", 0.1684, 0.1664, 0.015], ["C", 0.335, 0.4997, 0.0139], ["C", 0.5001, 0.8352, 0.0131], ["C", 0.5022, 0.3365, 0.0136], ["C", 0.6716, 0.672, 0.0141], ["C", 0.8364, 0.0044, 0.0136], ["C", 0.6684, 0.1709, 0.014], ["C", 0.8349, 0.502, 0.0144], ["C", 0.0049, 0.8352, 0.0142], ["C", 0.0016, 0.3356, 0.0139], ["Si", 0.1669, 0.6663, 0.057], ["Si", 0.3341, 0.0007, 0.0568], ["Si", 0.167, 0.1664, 0.0573], ["Si", 0.3334, 0.4997, 0.0568], ["Si", 0.4996, 0.8336, 0.0565], ["Si", 0.5003, 0.3335, 0.0568], ["Si", 0.6676, 0.6676, 0.0571], ["Si", 0.8339, 0.001, 0.0568], ["Si", 0.6668, 0.1676, 0.0567], ["Si", 0.8333, 0.4999, 0.0571], ["Si", 0.001, 0.8336, 0.057], ["Si", 0.0001, 0.3336, 0.0568], ["C", 0.1667, 0.5, 0.0712], ["C", 0.3333, 0.8333, 0.0712], ["C", 0.1667, 1.0, 0.0712], ["C", 0.3333, 0.3333, 0.0712], ["C", 0.5, 0.6667, 0.0712], ["C", 0.5, 0.1667, 0.0712], ["C", 0.6667, 0.5, 0.0712], ["C", 0.8333, 0.8333, 0.0712], ["C", 0.6667, 1.0, 0.0712], ["C", 0.8333, 0.3333, 0.0712], ["C", 0.0, 0.6667, 0.0712], ["C", 0.0, 0.1667, 0.0712], ["Si", 0.1667, 0.5, 0.1142], ["Si", 0.3333, 0.8333, 0.1142], ["Si", 0.1667, 1.0, 0.1142], ["Si", 0.3333, 0.3333, 0.1142], ["Si", 0.5, 0.6667, 0.1142], ["Si", 0.5, 0.1667, 0.1142], ["Si", 0.6667, 0.5, 0.1142], ["Si", 0.8333, 0.8333, 0.1142], ["Si", 0.6667, 1.0, 0.1142], ["Si", 0.8333, 0.3333, 0.1142], ["Si", 0.0, 0.6667, 0.1142], ["Si", 0.0, 0.1667, 0.1142], ["C", 0.1667, 0.6667, 0.1285], ["C", 0.3333, 0.0, 0.1285], ["C", 0.1667, 0.1667, 0.1285], ["C", 0.3333, 0.5, 0.1285], ["C", 0.5, 0.8333, 0.1285], ["C", 0.5, 0.3333, 0.1285], ["C", 0.6667, 0.6667, 0.1285], ["C", 0.8333, 0.0, 0.1285], ["C", 0.6667, 0.1667, 0.1285], ["C", 0.8333, 0.5, 0.1285], ["C", 0.0, 0.8333, 0.1285], ["C", 0.0, 0.3333, 0.1285], ["Si", 0.1667, 0.6667, 0.1713], ["Si", 0.3333, 0.0, 0.1713], ["Si", 0.1667, 0.1667, 0.1713], ["Si", 0.3333, 0.5, 0.1713], ["Si", 0.5, 0.8333, 0.1713], ["Si", 0.5, 0.3333, 0.1713], ["Si", 0.6667, 0.6667, 0.1713], ["Si", 0.8333, 0.0, 0.1713], ["Si", 0.6667, 0.1667, 0.1713], ["Si", 0.8333, 0.5, 0.1713], ["Si", 0.0, 0.8333, 0.1713], ["Si", 0.0, 0.3333, 0.1713], ["C", 1.0, 0.5, 0.1854], ["C", 0.1667, 0.8333, 0.1854], ["C", 0.0, 0.0, 0.1854], ["C", 0.1667, 0.3333, 0.1854], ["C", 0.3333, 0.6667, 0.1854], ["C", 0.3333, 0.1667, 0.1854], ["C", 0.5, 0.5, 0.1854], ["C", 0.6667, 0.8333, 0.1854], ["C", 0.5, 1.0, 0.1854], ["C", 0.6667, 0.3333, 0.1854], ["C", 0.8333, 0.6667, 0.1854], ["C", 0.8333, 0.1667, 0.1854], ["Si", 1.0, 0.5, 0.2284], ["Si", 0.1667, 0.8333, 0.2284], ["Si", 0.0, 0.0, 0.2284], ["Si", 0.1667, 0.3333, 0.2284], ["Si", 0.3333, 0.6667, 0.2284], ["Si", 0.3333, 0.1667, 0.2284], ["Si", 0.5, 0.5, 0.2284], ["Si", 0.6667, 0.8333, 0.2284], ["Si", 0.5, 1.0, 0.2284], ["Si", 0.6667, 0.3333, 0.2284], ["Si", 0.8333, 0.6667, 0.2284], ["Si", 0.8333, 0.1667, 0.2284], ["C", 0.1667, 0.6667, 0.2427], ["C", 0.3333, 0.0, 0.2427], ["C", 0.1667, 0.1667, 0.2427], ["C", 0.3333, 0.5, 0.2427], ["C", 0.5, 0.8333, 0.2427], ["C", 0.5, 0.3333, 0.2427], ["C", 0.6667, 0.6667, 0.2427], ["C", 0.8333, 0.0, 0.2427], ["C", 0.6667, 0.1667, 0.2427], ["C", 0.8333, 0.5, 0.2427], ["C", 0.0, 0.8333, 0.2427], ["C", 0.0, 0.3333, 0.2427], ["H", 0.1667, 0.6667, 0.267], ["H", 0.3333, 0.0, 0.267], ["H", 0.1667, 0.1667, 0.267], ["H", 0.3333, 0.5, 0.267], ["H", 0.5, 0.8333, 0.267], ["H", 0.5, 0.3333, 0.267], ["H", 0.6667, 0.6667, 0.267], ["H", 0.8333, 0.0, 0.267], ["H", 0.6667, 0.1667, 0.267], ["H", 0.8333, 0.5, 0.267], ["H", 0.0, 0.8333, 0.267], ["H", 0.0, 0.3333, 0.267], ["O", 0.8248, 0.1774, 0.9622], ["O", 0.5236, 0.5184, 0.963], ["O", 0.6747, 0.0237, 0.9092], ["Hf", 0.8626, 0.0272, 0.692], ["La", 0.6842, 0.4006, 0.7594], ["La", 0.1304, 0.9305, 0.9275], ["O", 0.1912, 0.0716, 0.8785], ["O", 0.0479, 0.061, 0.7193], ["O", 0.2772, 0.6274, 0.8931], ["O", 0.8006, 0.8154, 0.7161], ["O", 0.318, 0.4524, 0.8411], ["O", 0.4991, 0.0022, 0.6623], ["O", 0.9138, 0.2267, 0.8266], ["O", 0.9342, 0.2368, 0.7076], ["O", 0.582, 0.491, 0.8012], ["O", 0.1638, 0.1999, 0.8265], ["La", 0.4513, 0.8253, 0.9243], ["O", 0.9925, 0.504, 0.9628], ["Hf", 0.8562, 0.5139, 0.9306], ["O", 0.3245, 0.9001, 0.8817], ["O", 0.5159, 0.0189, 0.9617], ["N", 0.1022, 0.5078, 0.782], ["O", 0.3659, 0.3893, 0.9075], ["O", 0.767, 0.7616, 0.838], ["La", 0.1462, 0.4568, 0.9294], ["O", 0.4528, 0.3124, 0.8563], ["O", 0.6589, 0.3317, 0.6578], ["O", 0.3214, 0.3178, 0.7111], ["N", 0.8372, 0.3524, 0.9027], ["O", 0.6854, 0.9946, 0.7174], ["O", 0.4099, 0.237, 0.7674], ["O", 0.3572, 0.0877, 0.7106], ["Hf", 0.1235, 0.3722, 0.8136], ["O", 0.203, 0.4977, 0.7207], ["O", 0.311, 0.6363, 0.6599], ["O", 0.6771, 0.5237, 0.912], ["O", 0.8212, 0.455, 0.8221], ["Hf", 0.8326, 0.3228, 0.8532], ["O", 0.0788, 0.8298, 0.7153], ["O", 0.2064, 0.7938, 0.7828], ["O", 0.5698, 0.7738, 0.7879], ["La", 0.0371, 0.956, 0.8334], ["Hf", 0.7089, 0.709, 0.797], ["La", 0.7403, 0.05, 0.78], ["Hf", 0.0143, 0.6132, 0.805], ["O", 0.817, 0.1516, 0.6579], ["La", 0.5655, 0.5724, 0.8675], ["O", 0.3252, 0.6512, 0.9623], ["O", 0.8373, 0.6557, 0.6582], ["O", 0.9733, 0.4724, 0.6575], ["Hf", 0.4332, 0.1083, 0.8636], ["O", 0.079, 0.5162, 0.8423], ["O", 0.3363, 0.1772, 0.9624], ["O", 0.9146, 0.4735, 0.7183], ["Hf", 0.0009, 0.3721, 0.7457], ["O", 0.632, 0.2379, 0.7112], ["O", 0.0343, 0.6755, 0.9062], ["O", 0.2887, 0.3881, 0.7814], ["O", 0.8028, 0.2785, 0.7654], ["Hf", 0.1624, 0.6973, 0.8724], ["O", 0.1684, 0.8524, 0.6578], ["La", 0.1298, 0.6652, 0.6929], ["O", 0.6314, 0.1633, 0.8506], ["O", 0.6285, 0.4909, 0.7141], ["Hf", 0.3885, 0.3082, 0.8114], ["O", 0.8784, 0.8497, 0.9118], ["N", 0.4941, 0.4947, 0.663], ["Hf", 0.5044, 0.999, 0.7097], ["Hf", 0.6934, 0.6588, 0.6842], ["O", 0.3299, 0.1698, 0.6576], ["Hf", 0.1608, 0.0043, 0.6857], ["N", 0.673, 0.3492, 0.9591], ["Hf", 0.2117, 0.2205, 0.7503], ["Hf", 0.3324, 0.0109, 0.7787], ["Hf", 0.8197, 0.3172, 0.6857], ["Hf", 0.6682, 0.1835, 0.9311], ["O", 0.6728, 0.8413, 0.9626], ["O", 0.3535, 0.797, 0.7175], ["O", 0.4957, 0.1866, 0.9094], ["La", 0.901, 0.0734, 0.9245], ["O", 0.0282, 0.219, 0.7671], ["O", 0.5707, 0.71, 0.9052], ["O", 0.0746, 0.7649, 0.8379], ["O", 0.0092, 0.9999, 0.9633], ["O", 0.6855, 0.8296, 0.6611], ["Hf", 0.9636, 0.8616, 0.7469], ["Hf", 0.7062, 0.7085, 0.9356], ["O", 0.157, 0.3132, 0.9637], ["O", 0.1888, 0.8331, 0.9637], ["Hf", 0.2968, 0.4606, 0.6837], ["O", 0.1448, 0.0181, 0.7693], ["N", 0.3487, 0.0841, 0.8203], ["La", 0.3454, 0.6895, 0.7637], ["O", 0.0616, 0.259, 0.8911], ["O", 0.8766, 0.669, 0.7745], ["O", 0.8448, 0.6688, 0.963], ["Hf", 0.4909, 0.2964, 0.6905], ["O", 0.1549, 0.3243, 0.6569], ["Hf", 0.2371, 0.2779, 0.8734], ["O", 0.5034, 0.0038, 0.7611], ["O", 0.8645, 0.9111, 0.782], ["N", 0.9988, 0.0036, 0.6605], ["Hf", 0.4832, 0.3402, 0.9367]]}, "definitions": "The barrier for holes is the channel's valence edge less the insulator's, and that for electrons is the insulator's conduction edge less the channel's. By our own rule, the glass's valence edge passes over one filled level for every 20 anions, which in oxides usually puts it 0.2 to 0.7 eV under the highest, and with nitrogen can put it further. Its conduction edge passes over up to as many empty levels that are spread over fewer than ten atoms.", "run_times": ["r²SCAN and HSE06 on the channel's crystal (8 atoms): 8 s on 16 vCPUs (Intel Xeon).", "melt, quench and vibrations of the glass with PET-MAD, 6 runs (94 atoms): 1,290 to 2,328 s each on 4 vCPUs (AMD EPYC, Intel Xeon).", "r²SCAN relaxation of the glass in the DFT code, 6 runs (94 atoms): 141 to 1,200 s each on 16 vCPUs (AMD EPYC, Intel Xeon).", "levels of the glass in the DFT code, once with HSE06 and twice with dielectric-dependent PBE0, 6 runs (94 atoms): 397 to 1,052 s each on 16 vCPUs (AMD EPYC, Intel Xeon).", "melt and quench of the insulator on the channel with PET-MAD, 10 runs (271 atoms): 1,220 to 4,034 s each on 16 vCPUs (AMD EPYC).", "r²SCAN relaxation of the stack in the DFT code, 10 runs (367 atoms): 271 to 783 s each on 16 vCPUs (AMD EPYC, Intel Xeon)."]}